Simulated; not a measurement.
{"formula": "Dy3CoAlS7", "space_group": "P6_3", "property": "band gap and magnetic moments under pressure", "method": {"name": "r²SCAN, from cells of slightly less and more volume with the shape and atoms relaxed, at 0 K", "program": "our DFT code", "known_error": "In our tests of r²SCAN on nine mostly stiff crystals without moments, the gap's dE/d ln V was on average 1.0 eV from the measured one and its dE/dP 7 meV per GPa, though a soft crystal's error per GPa can be many times that, and those tests say nothing of a magnet's slopes; none of those tests used our PAW files with 4f in the core."}, "notes": ["With 4f held in the core, the band edges are those of the other electrons, and the real crystal may have a 4f level between them.", "The remaining notes are on the crystal's structure and ground state.", "Dy is calculated as trivalent, with its 4f electrons held in the core, so their moment and levels are left out. Its PAW file is pslibrary's, regenerated with an added f projector that was set by agreement with VASP.", "r²SCAN can choose the wrong magnetic order, or give one to a crystal that really has none."], "caution": "Some of these results are doubtful; see the notes after them.", "values": {"gap_slope_with_pressure_meV_per_GPa": -49.9, "gap_slope_with_log_volume_eV": 3.4, "least_direct_gap_slope_with_log_volume_eV": 3.35, "log_moment_slope_with_log_volume": -0.01, "hydrostatic_bulk_modulus_GPa": 68.2}, "structure": {"cell": {"a": 9.568, "c": 6.14}, "sites": [["Dy", "6c", 0.1558, 0.3776, 0], ["Co", "2a", 0, 0, 0.3279], ["Al", "2b", "1/3", "2/3", 0.4256], ["S", "2b", "1/3", "2/3", 0.7885], ["S", "6c", 0.0902, 0.5683, 0.2709], ["S", "6c", 0.1026, 0.2358, 0.5924]], "relaxed_in": "r²SCAN", "starting_structure": "a calculated one from the Materials Project"}, "ground_state": {"method": "r²SCAN", "program": "our DFT code", "energy_above_hull_meV_per_atom": 27, "band_gap_eV": 0.65, "magnetic_order_without_4f_moments": "antiferromagnetic", "kind_of_order_is_decided_in_this_method": false}, "notes_on_the_results": {"notes": ["With 2% less and more volume (steps of 0.02 in ln V), and the shape and atoms relaxed, in the same magnetic order, the pressure changes by +1.43 and −1.30 GPa, which is a bulk modulus of 68.2 GPa. Each 1% of volume changes a by 0.36% and c by 0.29%.", "The r²SCAN gap changes by −69 meV when squeezed and by +67 meV when stretched, so dE/d ln V is 3.40 eV and dE/dP is −49.9 meV per GPa.", "The least direct gap changes by −68 meV when squeezed and by +66 meV when stretched, so its dE/d ln V is 3.35 eV and its dE/dP is −49.1 meV per GPa.", "The integral of the spin density's size, which is 0.26 μB per atom, changes by +0.02% when squeezed and by −0.03% when stretched, so d ln m/d ln V is −0.01.", "Its elastic constants didn't settle whether the structure is mechanically stable, and these results are for it with its symmetry kept.", "The remaining notes are on the crystal's structure and ground state.", "In its magnetic order, a distortion shifts atoms by up to 0.02 Å, which is averaged out in the structure that is given.", "Without a U, the gap in r²SCAN of a compound with moments on an open d shell can be several times too narrow."]}, "run_times": {"this_property": ["Our DFT code, r²SCAN relaxation in a fixed cell, 7 runs (48 atoms, 40 k-points, spin-polarised): from 2.4 min (3 steps) to 5.4 min (5 steps) on 16 vCPUs (AMD EPYC), summing to 23 min.", "Our DFT code, r²SCAN single point with band energies, 3 runs (48 atoms, 40 k-points, bands at 40 k-points, spin-polarised): 2.5 to 3.4 min each on 16 vCPUs (AMD EPYC), summing to 8.8 min.", "Together these used 8.5 vCPU-hours."]}}